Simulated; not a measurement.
{"material": "Fd-3m Ti₂C(111) on P6₃/mmc Ti₂AlN(0001)", "family": "joints between two conductors", "design": {"substrate": "Ti2AlN", "film": "Ti2C", "fit": 1}, "method": "One abrupt interface between two stoichiometric slabs in vacuum, at 0 K, with the film strained to the substrate. Indices are on the axes of each space group's standard setting. Each crystal was relaxed beforehand in r²SCAN+rVV10 in VASP. The learned potential PET-MAD ranked its faces and endings, and with D3 chose the arrangement, and but for magnetic metals and some other magnets set the film's thinning and inner displacements and each slab's far face, which DFT holds as they are. r²SCAN+rVV10 in our DFT code (PAW, 480 eV, dipole correction) relaxed up to 6 Å on each side of the interface, and the same atoms of each slab alone, for up to three pairs of endings. The values are those of the pair with the highest work of separation less the cost of its two cuts, which is the potential's less what the bare slabs gain in DFT.", "check_against_measurements": {"summary": "The works were compared with published values for 30 pairs. The 6 pairs of solid elements, whose values rest on estimated surface energies, were 0.27 J/m² off (root mean square), but the 24 of a metal on a carbide, nitride or boride, mostly measured as liquid drops and then raised by 28% (the median by which the solid metals' calculated surface energies exceed their liquids' measured surface tensions), were 1.3 J/m² too high on average, and their differences hardly beat predicting none (1.15 against 1.26 J/m²). The work functions of 41 faces, nearly all of elements, were 0.31 eV off, and 0.11 eV too low on average. Works between other compounds, and the distance, are unchecked. About a fifth of the library was added after this comparison: most of its magnets, ordered alloys and semimetals, every crystal of over 24 atoms, and those with Pr, Nd or a noble gas.", "properties": {"work of separation": {"bar": "missed, with an error in a change of 1.18 J/m², against a bar of 0.45 and 1.44 for predicting no change", "least_change_taken_as_resolved": "1.45 J/m²"}, "contact potential": {"bar": "missed, with an error in a change of 0.41 eV, against a bar of 0.30 and 0.82 for predicting no change", "least_change_taken_as_resolved": "0.45 eV"}}}, "warnings": ["Nothing tests how far the two crystals would react in time, or whether this interface could be grown. Other faces, endings or oxygen contents can give very different values."], "substrate": {"formula": "Ti2AlN", "space_group": "P6_3/mmc", "lattice_lengths_A": [2.975, 2.975, 13.605], "face": "(0001)", "cells_in_the_ending": 1, "outer_planes_before_relaxing": "Ti, N at 1.2 Å, Ti at 2.3 Å", "on_the_relaxed_bare_face": "each element's outermost atom lies at a depth of 0.0 Å for Ti, 1.1 Å for N and 4.5 Å for Al", "bare_work_function_eV": 4.87}, "film": {"formula": "Ti2C", "space_group": "Fd-3m", "lattice_lengths_A": [8.612, 8.612, 8.612], "face": "(111)", "cells_in_the_ending": 1, "outer_planes_before_relaxing": "C, Ti₄ at 1.3 Å, C₃ at 2.5 Å", "on_the_relaxed_bare_face": "each element's outermost atom lies at a depth of 0.0 Å for C and 1.1 Å for Ti", "note": "The lattice lengths are the unstrained crystal's, and the bare levels the strained film's.", "bare_work_function_eV": 5.2}, "fit": "1 cell of Ti₂C(111) on 4 of Ti₂AlN(0001), with [1-10] along [11-20], in 30.7 Å² and 68 atoms; the film is strained by −2.3% and −2.3% in the plane and +1.1% along its normal", "values": {"work_of_separation_J_per_m2": 6.07, "shortest_distance_across_A": 2.12, "contact_potential_eV": 0.33}, "standard_errors": {}, "definitions": {"work_of_separation_J_per_m2": "The energy to part the interface into two relaxed slabs, with the film still strained.", "shortest_distance_across_A": "The shortest distance between an atom of the substrate and one of the film.", "contact_potential_eV": "The film's work function less the substrate's, on the bare faces that join."}, "search": ["the learned potential PET-MAD, with D3's dispersion, relaxed 64 placings of 4 pairs of endings, and has a work of separation of 6.59 J/m² for this one", "Ti₂AlN ends, before relaxing and in one cell of its face, in Ti, N at 1.2 Å, Ti at 2.3 Å", "Ti₂C ends, before relaxing and in one cell of its face, in C, Ti₄ at 1.3 Å, C₃ at 2.5 Å"], "other_endings": ["in the same DFT with Ti₂C ending in Ti₄, C₃ at 1.2 Å, Ti₄ at 2.4 Å, which ranks 1.11 J/m² behind: contact potential −0.11 eV and work of separation 4.96 J/m², with a bare work function of 4.76 eV for Ti₂C and Ti–Ti nearest across (its joined cell's furthest atom, of C, moved 0.02 Å)"], "bonding": "shortest distance across 2.12 Å (C–Ti, the film's atom first); contacts within 1.17 times their covalent radii and 0.7 Å of both atoms' shortest: C–Ti 9.8 per nm² at 2.12 Å, Ti–Ti 9.8 per nm² at 3.09–3.10 Å", "structure": {"cell_A": [[5.95, 0.0, 0.0], [-2.975, 5.153, 0.0], [0.0, 0.0, 40.32]], "symbols": "Al Ti N Ti Al Ti N Ti Al Ti N Ti Al Ti N Ti Al Ti N Ti Al Ti N Ti Al Ti N Ti Al Ti N Ti Ti Ti Ti Ti C C C Ti Ti Ti Ti C Ti Ti Ti Ti C C C Ti Ti Ti Ti C Ti Ti Ti Ti C C C Ti Ti Ti Ti C", "substrate_atoms": 32, "positions_from_the_learned_potential_A": [[0.0, 1.71, 7.04], [1.49, 0.86, 9.27], [5.95, 0.0, 10.44], [-0.0, 1.72, 11.6], [1.49, 0.86, 13.81], [0.01, 1.72, 16.03], [5.95, 0.0, 17.16], [1.49, 0.82, 18.35], [-1.49, 4.29, 7.04], [-0.0, 3.43, 9.27], [4.46, 2.58, 10.44], [-1.49, 4.29, 11.6], [-0.0, 3.44, 13.81], [-1.49, 4.29, 16.02], [4.46, 2.57, 17.16], [-0.03, 3.45, 18.35], [2.98, 1.71, 7.04], [4.46, 0.86, 9.27], [2.97, 0.0, 10.44], [2.97, 1.72, 11.6], [4.46, 0.86, 13.81], [2.97, 1.72, 16.02], [2.98, 0.0, 17.16], [4.46, 0.86, 18.32], [1.49, 4.29, 7.04], [2.97, 3.43, 9.27], [1.49, 2.58, 10.44], [1.49, 4.29, 11.6], [2.98, 3.44, 13.81], [1.49, 4.29, 16.03], [1.49, 2.58, 17.16], [3.01, 3.45, 18.35], [3.01, 3.45, 33.28], [1.48, 0.8, 33.28], [-0.04, 3.45, 33.28], [4.46, 0.85, 33.22], [0.0, 5.15, 32.09], [4.46, 2.56, 32.09], [2.96, 5.15, 32.09], [-1.49, 4.29, 30.91], [-0.05, 1.68, 30.85], [1.48, 4.34, 30.85], [3.02, 1.69, 30.85], [4.46, 0.85, 29.58], [3.02, 0.02, 28.33], [4.47, 2.51, 28.32], [5.9, 0.02, 28.32], [1.49, 2.57, 28.25], [-0.0, 1.71, 27.09], [1.49, 4.29, 27.09], [2.97, 1.71, 27.09], [4.46, 0.85, 25.93], [2.93, 3.4, 25.86], [1.48, 0.91, 25.86], [0.05, 3.4, 25.86], [1.49, 2.57, 24.6], [0.05, 1.74, 23.33], [1.49, 4.23, 23.33], [2.92, 1.74, 23.33], [-1.49, 4.29, 23.27], [2.98, 3.43, 22.11], [1.49, 0.85, 22.11], [-0.0, 3.43, 22.11], [1.49, 2.57, 20.96], [-0.05, 5.12, 20.88], [-1.49, 2.63, 20.88], [-2.93, 5.12, 20.88], [-1.49, 4.29, 19.62]], "relaxed_positions_A": [[0.0, 1.71, 7.04], [1.49, 0.86, 9.27], [5.95, 0.0, 10.44], [-0.0, 1.72, 11.6], [1.49, 0.86, 13.81], [0.01, 1.72, 16.05], [5.95, 0.0, 17.19], [1.49, 0.82, 18.37], [-1.49, 4.29, 7.04], [-0.0, 3.43, 9.27], [4.46, 2.58, 10.44], [-1.49, 4.29, 11.6], [0.0, 3.44, 13.81], [-1.48, 4.29, 16.04], [4.46, 2.57, 17.19], [-0.03, 3.45, 18.37], [2.98, 1.71, 7.04], [4.46, 0.86, 9.27], [2.97, 0.0, 10.44], [2.97, 1.72, 11.6], [4.46, 0.86, 13.81], [2.98, 1.72, 16.05], [2.98, 0.0, 17.19], [4.46, 0.86, 18.38], [1.49, 4.29, 7.04], [2.97, 3.43, 9.27], [1.49, 2.58, 10.44], [1.49, 4.29, 11.6], [2.98, 3.44, 13.81], [1.49, 4.29, 16.05], [1.49, 2.57, 17.21], [3.0, 3.45, 18.37], [3.01, 3.45, 33.35], [1.48, 0.8, 33.35], [-0.04, 3.45, 33.34], [4.46, 0.85, 33.29], [0.0, 5.15, 32.16], [4.46, 2.56, 32.16], [2.97, 5.15, 32.15], [-1.49, 4.29, 30.98], [-0.05, 1.69, 30.92], [1.49, 4.35, 30.92], [3.02, 1.69, 30.92], [4.46, 0.85, 29.65], [3.02, 0.03, 28.39], [4.47, 2.52, 28.39], [5.9, 0.02, 28.39], [1.49, 2.57, 28.32], [-0.0, 1.71, 27.16], [1.49, 4.29, 27.16], [2.97, 1.71, 27.16], [4.46, 0.85, 26.0], [2.93, 3.4, 25.93], [1.48, 0.91, 25.93], [0.05, 3.41, 25.93], [1.49, 2.57, 24.66], [0.05, 1.75, 23.38], [1.49, 4.23, 23.38], [2.92, 1.74, 23.38], [-1.49, 4.29, 23.31], [2.98, 3.43, 22.15], [1.49, 0.85, 22.15], [0.0, 3.43, 22.15], [1.49, 2.57, 20.99], [-0.04, 5.12, 20.92], [-1.49, 2.62, 20.92], [-2.93, 5.12, 20.92], [-1.49, 4.29, 19.66]], "largest_force_eV_per_A": 0.023}, "run_times": ["structure search with the learned potential PET-MAD and D3 (68 atoms): 101 s on 16 vCPUs (Intel Xeon).", "r²SCAN+rVV10 relaxation of a slab in our DFT code, 5 runs (32 to 68 atoms): 62 to 172 s each on 16 vCPUs (AMD EPYC, Intel Xeon).", "r²SCAN+rVV10 single point of a slab in our DFT code, 5 runs (32 to 68 atoms): 35 to 107 s each on 16 vCPUs (AMD EPYC, Intel Xeon)."]}